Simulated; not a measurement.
{"formula": "UCo", "space_group": "I2_13", "property": "surface energy and work function", "of": {"face": "(1 0 0)", "termination": "Co, with U at 1.05 Å beneath it as cut"}, "method": {"name": "r²SCAN on a slab", "program": "dft", "known_error": "In our r²SCAN tests, work functions were 0.2 eV too low on average and up to 0.7 (37 faces of 16 crystals), and five elements' mean surface energies within 21% of measurement; compounds' are untested."}, "notes": ["The slab has no spin, so any moment that U or Co would take up at the face is left out.", "The surface stress is rough: in our test on one face of a metal, it went from 0.8 to 1.9 N/m with the mesh and the thickness.", "The cut breaks 40.9 U–Co (2.76 to 2.85 Å), 5.1 Co–Co (2.61 Å) and 5.1 U–U (2.73 Å) bonds per nm², for the two new faces together.", "The slab is bare and stoichiometric. A learned potential (PET-OMat) chose its cut and starting positions, from which r²SCAN relaxed it. A reconstruction may have been missed, and no other thickness was tried.", "The values leave out spin–orbit coupling.", "The remaining notes are on the crystal's structure and ground state.", "DFT can miss strong correlation in the 5f bands of uranium, so the real states at the Fermi level may be quite different."], "caution": "The crystal's structure or ground state is in some doubt; see the notes after the results.", "values": {"surface_energy_J_per_m2": 2.41, "work_function_eV": 4.14, "tensile_surface_stress_averaged_over_directions_N_per_m": 2.1, "outer_atoms_move_out_from_slab_middle_A": {"Co": -0.25}}, "structure": {"cell": {"a": 6.258}, "sites": [["U", "8a", 0.0349, 0.0349, 0.0349], ["Co", "8a", 0.2968, 0.2968, 0.2968]], "relaxed_in": "r²SCAN", "starting_structure": "a measured one from the Crystallography Open Database", "slab": {"atoms": 32, "thickness_A": 12.5, "surface_cell": {"a": 6.26, "b": 6.26, "gamma": 90.0}}}, "ground_state": {"method": "r²SCAN", "program": "dft", "energy_above_hull_meV_per_atom": 0, "magnetic_order": "none"}, "notes_on_the_results": {"notes": ["The remaining notes are on the crystal's structure and ground state.", "Spin–orbit coupling takes the ground state's density of states at the Fermi level from 0.84 to 1.24 per eV per atom. So large a change may come from a sharp peak, and is then unreliable."]}, "run_times": {"this_property": ["The learned potential PET-OMat, first guess at the structure, which DFT may not use (8 atoms): 8 s on 4 vCPUs (AMD EPYC).", "The learned potential PET-OMat, screening and relaxations of candidate slabs, 3 runs (at most 112 atoms): from 58 s (1 face) to 4.1 min (8 faces) on 16 vCPUs (AMD EPYC), summing to 6.3 min.", "r²SCAN relaxation in a fixed cell, 4 runs (cell with vacuum): from 2.1 min (24 atoms, 49 k-points, 7 steps) to 5.8 min (40 atoms, 35 k-points, 8 steps) on 16 vCPUs (Intel Xeon), summing to 15 min.", "r²SCAN single point, 5 runs: from 2.0 min (32 atoms, 81 k-points, cell with vacuum) to 6.5 min (40 atoms, 70 k-points, cell with vacuum) on 16 vCPUs (Intel Xeon), summing to 18 min.", "r²SCAN single point, 2 runs (8 atoms): 5.8 min (1,701 k-points) and 5.8 min (1,500 k-points) on 4 vCPUs (Intel Xeon).", "Together these used 11 vCPU-hours.", "These runs were for 4 cuts of its faces together."]}}